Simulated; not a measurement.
{"formula": "La8BiSb5", "space_group": "I-4", "property": "Mössbauer parameters", "of": {"nucleus": "121Sb"}, "method": {"name": "r²SCAN+rVV10", "program": "dft", "known_error": "In our tests its isomer shifts missed 16 measured ones by 0.5 mm/s on average, and its quadrupole couplings missed 83 measured ones of various elements, three of them Sb's, by 10% in the median."}, "notes": ["The parameters are for atoms at rest. Velocities are for the γ ray of 37.13 keV. The coupling is eQVzz, for the ground level's tabulated quadrupole moment Q of −543 mb (Stone, IAEA, INDC(NDS)-0833, 2021). A site's number counts its element's sites in the structure's order.", "The hyperfine field rests on the calculated magnetic order, leaves out its orbital and dipolar parts, and isn't given as a value. At Sb in Pd₂MnSb it was 15% too large (Phys. Rev. C 13, OSTI 7362589).", "The isomer shift is against InSb, from the density at the nucleus by a straight line that is fitted to the measured shifts of 16 sites. In our tests that line put InSb itself at +0.47 mm/s, and not at zero. How well it ranks similar crystals hasn't been tested.", "Spin–orbit coupling is left out, which can move the gradients at and beside Bi and Sb. In our tests it moved some heavy elements' by next to nothing, and Bi's in Bi₂Se₃ by over half.", "The gradients are those of the magnetic state, whose order, uneven filling of the orbitals or slight distortion can give a site a gradient or an asymmetry that the structure's symmetry forbids."], "caution": "The crystal's structure or ground state is in some doubt; see the notes after the results.", "structure": {"cell": {"a": 9.709, "c": 9.69}, "sites": [["La", "8g", 0.0696, 0.326, 0.9439], ["La", "8g", 0.0719, 0.1809, 0.3059], ["Bi", "2a", 0, 0, 0], ["Sb", "2c", 0, 0.5, 0.25], ["Sb", "8g", 0.1268, 0.248, 0.6257]], "relaxed_in": "r²SCAN+rVV10", "starting_structure": "a calculated one from the Alexandria database"}, "values": {"sites": {"Sb1": {"isomer_shift_mm_per_s": 1.3, "quadrupole_coupling_mm_per_s": -2.95, "Vzz_1e21_V_per_m2": 6.73, "asymmetry": 0, "Vzz_axis": "along c", "contact_hyperfine_field_T": null}, "Sb2": {"isomer_shift_mm_per_s": 1.28, "quadrupole_coupling_mm_per_s": -3.05, "Vzz_1e21_V_per_m2": 6.95, "asymmetry": 0.16, "Vzz_axis": "at right angles to c", "contact_hyperfine_field_T": null}}, "mean_isomer_shift_mm_per_s": 1.29}, "ground_state": {"method": "r²SCAN+rVV10", "program": "dft", "energy_above_hull_meV_per_atom": 5, "magnetic_order": "ferromagnetic", "kind_of_order_is_decided_in_this_method": false}, "notes_on_the_results": {"notes": ["At Sb1 the calculation gives a contact hyperfine field of −1.1 T, counted as positive along the crystal's net spin moment.", "At Sb2 the calculation gives a contact hyperfine field of −1.1 T, counted as positive along the crystal's net spin moment.", "By Löwdin's projections, Sb1's valence shell holds 1.51 s and 3.79 p electrons, of which the p orbital along the axis of Vzz holds 1.25 electrons, and the two across it 1.27 each on average; Sb2's valence shell holds 1.51 s and 3.79 p electrons, of which the p orbital along the axis of Vzz holds 1.26 electrons, and the two across it 1.26 each on average. These counts move charge from anions to cations, so they compare only between sites with like neighbours, and to about 0.03 electron. In our tests an imbalance of under 0.2 electron followed the gradient poorly. In a few test crystals an s electron was worth about −19 mm/s of shift, and a p electron +1.", "The remaining notes are on the crystal's structure and ground state.", "The magnetic order is undecided, since the lowest states are too close to rank with confidence. DFT often gives a metal weak moments that the real one lacks, so this one's may not be real."]}, "run_times": {"this_property": ["r²SCAN+rVV10 single point with electric field gradients, 2 runs (14 atoms, spin-polarised): 2.9 min (192 k-points) and 3.2 min (500 k-points) on 16 vCPUs (AMD EPYC).", "r²SCAN+rVV10 single point (14 atoms, 192 k-points, spin-polarised): 2.5 min on 16 vCPUs (AMD EPYC).", "Together these used 2.3 vCPU-hours."]}}